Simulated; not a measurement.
{"formula": "Cd7(HPO4)2(PO4)2(SeO3)2", "space_group": "P2_1/c", "property": "electric field gradients and quadrupole couplings", "method": {"name": "r²SCAN", "program": "dft", "known_error": "In our tests on 74 crystals, 83 quadrupole couplings of various elements lay typically 10% from the measured ones, and within 25% four times in five, though small ones can be far off."}, "notes": ["The gradients are for atoms at rest. Vzz is the tensor's principal value of largest size. A coupling is the size of eQVzz/h, for the isotope's tabulated quadrupole moment Q (Stone, IAEA, INDC(NDS)-0833, 2021). A site's number counts its element's sites in the structure's order.", "Our tests had no ²H. Where water or a CH₃, NH₃ or NH₄ group turns, a measured coupling is an average, and can be far smaller.", "The remaining notes are on the crystal's structure and ground state.", "The gap in r²SCAN is typically 20 to 30% too narrow, by our tests."], "caution": "Some of these results are doubtful; see the notes after them.", "structure": {"cell": {"a": 14.208, "b": 6.829, "c": 10.326, "beta": 103.1}, "sites": [["Cd", "2a", 0, 0, 0], ["Cd", "4e", 0.2455, 0.0184, 0.1699], ["Cd", "4e", 0.3221, 0.5113, 0.3201], ["Cd", "4e", 0.4264, 0.1559, 0.5609], ["H", "4e", 0.0461, 0.1, 0.6856], ["P", "4e", 0.1082, 0.6932, 0.267], ["P", "4e", 0.4351, 0.6616, 0.6255], ["Se", "4e", 0.1939, 0.1233, 0.4719], ["O", "4e", 0.0247, 0.7118, 0.3361], ["O", "4e", 0.097, 0.4994, 0.1805], ["O", "4e", 0.1078, 0.6374, 0.6674], ["O", "4e", 0.144, 0.1562, 0.9871], ["O", "4e", 0.2074, 0.6927, 0.3626], ["O", "4e", 0.2729, 0.1737, 0.3701], ["O", "4e", 0.2813, 0.1394, 0.6181], ["O", "4e", 0.3605, 0.7122, 0.7081], ["O", "4e", 0.3947, 0.0197, 0.0401], ["O", "4e", 0.4463, 0.6693, 0.0307], ["O", "4e", 0.4663, 0.1136, 0.7831]], "relaxed_in": "r²SCAN", "starting_structure": "a measured one from the Crystallography Open Database"}, "values": {"sites": {"Cd1": {"Vzz_1e21_V_per_m2": 7.66, "asymmetry": 0.76}, "Cd2": {"Vzz_1e21_V_per_m2": -4.68, "asymmetry": 0.79}, "Cd3": {"Vzz_1e21_V_per_m2": 8.36, "asymmetry": 0.83}, "Cd4": {"Vzz_1e21_V_per_m2": 9.08, "asymmetry": 0.42}, "H": {"Vzz_1e21_V_per_m2": 2.71, "asymmetry": 0.11, "isotope": "2H", "quadrupole_coupling_size_MHz": 0.187, "highest_NQR_line_MHz": 0.146}, "P1": {"Vzz_1e21_V_per_m2": 2.86, "asymmetry": 0.86}, "P2": {"Vzz_1e21_V_per_m2": 0.81, "asymmetry": 0.76}, "Se": {"Vzz_1e21_V_per_m2": -35.3, "asymmetry": 0.13}, "O1": {"Vzz_1e21_V_per_m2": 8.42, "asymmetry": 0.58, "Vzz_axis": "towards a neighbouring P", "isotope": "17O", "quadrupole_coupling_size_MHz": 5.21, "highest_NQR_line_MHz": 1.48}, "O2": {"Vzz_1e21_V_per_m2": 12.3, "asymmetry": 0.71, "Vzz_axis": "at 30° to the line to its nearest atom, an H", "isotope": "17O", "quadrupole_coupling_size_MHz": 7.64, "highest_NQR_line_MHz": 2.12}, "O3": {"Vzz_1e21_V_per_m2": 8.77, "asymmetry": 0.68, "Vzz_axis": "towards a neighbouring P", "isotope": "17O", "quadrupole_coupling_size_MHz": 5.43, "highest_NQR_line_MHz": 1.51}, "O4": {"Vzz_1e21_V_per_m2": 13.8, "asymmetry": 0.31, "Vzz_axis": "towards a neighbouring Se", "isotope": "17O", "quadrupole_coupling_size_MHz": 8.56, "highest_NQR_line_MHz": 2.52}, "O5": {"Vzz_1e21_V_per_m2": 8.54, "asymmetry": 0.58, "Vzz_axis": "towards a neighbouring P", "isotope": "17O", "quadrupole_coupling_size_MHz": 5.29, "highest_NQR_line_MHz": 1.5}, "O6": {"Vzz_1e21_V_per_m2": 12.9, "asymmetry": 0.24, "Vzz_axis": "towards a neighbouring Se", "isotope": "17O", "quadrupole_coupling_size_MHz": 7.96, "highest_NQR_line_MHz": 2.36}, "O7": {"Vzz_1e21_V_per_m2": 13.7, "asymmetry": 0.04, "Vzz_axis": "towards a neighbouring Se", "isotope": "17O", "quadrupole_coupling_size_MHz": 8.49, "highest_NQR_line_MHz": 2.55}, "O8": {"Vzz_1e21_V_per_m2": 8.44, "asymmetry": 0.72, "Vzz_axis": "towards a neighbouring P", "isotope": "17O", "quadrupole_coupling_size_MHz": 5.22, "highest_NQR_line_MHz": 1.45}, "O9": {"Vzz_1e21_V_per_m2": 8.52, "asymmetry": 0.44, "Vzz_axis": "towards a neighbouring P", "isotope": "17O", "quadrupole_coupling_size_MHz": 5.28, "highest_NQR_line_MHz": 1.53}, "O10": {"Vzz_1e21_V_per_m2": 8.78, "asymmetry": 0.62, "Vzz_axis": "towards a neighbouring P", "isotope": "17O", "quadrupole_coupling_size_MHz": 5.44, "highest_NQR_line_MHz": 1.53}, "O11": {"Vzz_1e21_V_per_m2": 8.76, "asymmetry": 0.59, "Vzz_axis": "towards a neighbouring P", "isotope": "17O", "quadrupole_coupling_size_MHz": 5.42, "highest_NQR_line_MHz": 1.53}}}, "ground_state": {"method": "r²SCAN", "program": "dft", "energy_above_hull_meV_per_atom": 0, "magnetic_order": "none"}, "notes_on_the_results": {"notes": ["By Löwdin's projections, O4's p orbital along the axis of Vzz holds 1.43 electrons, and the two across it 1.81 each on average; O6's p orbital along the axis of Vzz holds 1.44 electrons, and the two across it 1.82 each on average; O7's p orbital along the axis of Vzz holds 1.43 electrons, and the two across it 1.83 each on average. These counts move charge from anions to cations, so they compare only between sites with like neighbours, and to about 0.03 electron. In our tests such counts followed large changes of a gradient, but not always those of about 10%.", "Where the asymmetry is near 1, Vzz's sign and axis say little."]}, "run_times": {"this_property": ["r²SCAN single point with electric field gradients (74 atoms, 50 k-points): 2.1 min on 16 vCPUs (Intel Xeon).", "r²SCAN single point (74 atoms, 50 k-points): 2.4 min on 16 vCPUs (Intel Xeon).", "Together these used 71 vCPU-minutes."]}}